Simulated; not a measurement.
{"formula": "La4Au3Zn", "space_group": "Pmm2", "property": "magnetic moments under pressure", "method": {"name": "r²SCAN, from cells of slightly less and more volume with the shape and atoms relaxed, at 0 K", "program": "dft", "known_error": "In our tests of r²SCAN on three strongly magnetic metals, the net moment's fall with pressure was within 12% of the measured one in two of them, but three times too small in YFe₂, and in 29 crystals whose d ln m/d ln V was 1 or more, another meta-GGA found no magnetic order in half, and typically differed by a factor of two in the rest."}, "notes": ["The values leave out spin–orbit coupling."], "caution": "The crystal's structure or ground state is in some doubt; see the notes after the results.", "values": {"log_moment_slope_with_log_volume": -3.87, "hydrostatic_bulk_modulus_GPa": 62.0}, "structure": {"cell": {"a": 4.018, "b": 4.78, "c": 11.542}, "sites": [["La", "1a", 0, 0, 0], ["La", "1b", 0, 0.5, 0.2735], ["La", "1c", 0.5, 0, 0.5015], ["La", "1d", 0.5, 0.5, 0.7714], ["Au", "1a", 0, 0, 0.7212], ["Au", "1b", 0, 0.5, 0.5492], ["Au", "1c", 0.5, 0, 0.2154], ["Zn", "1d", 0.5, 0.5, 0.059]], "relaxed_in": "r²SCAN", "starting_structure": "a calculated one from the Alexandria database"}, "ground_state": {"method": "r²SCAN", "program": "dft", "energy_above_hull_meV_per_atom": 16, "magnetic_order": "ferromagnetic", "kind_of_order_is_decided_in_this_method": false}, "notes_on_the_results": {"notes": ["With 2% less and more volume (steps of 0.02 in ln V), and the shape and atoms relaxed, in the same magnetic order, the pressure changes by +1.29 and −1.19 GPa, which is a bulk modulus of 62.0 GPa. Each 1% of volume changes a by 0.41%, b by 0.29% and c by 0.29%.", "The integral of the spin density's size, which is 0.06 μB per atom, changes by +6.72% when squeezed and by −8.76% when stretched, so d ln m/d ln V is −3.87. The net moment changes by +0.030 and −0.038 μB per formula unit.", "The remaining notes are on the crystal's structure and ground state.", "The magnetic order is undecided, since no order with opposed spins was tried. DFT often gives a metal weak moments that the real one lacks, so this one's may not be real."]}, "run_times": {"this_property": ["r²SCAN relaxation in a fixed cell, 6 runs (8 atoms, 378 k-points, spin-polarised): from 68 s (2 steps) to 85 s (3 steps) on 16 vCPUs (AMD EPYC), summing to 7.5 min."]}}